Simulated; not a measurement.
{"formula": "TaP", "space_group": "P-6m2", "property": "relaxed structure and formation energy", "method": {"name": "r²SCAN", "program": "dft", "known_error": "On compounds other than oxides and halides in our tests, it missed measured formation enthalpies by 0.06 eV per atom and volumes by 1.6% on average. Its competing phases and elements may have used any of our builds. Put on one zero, their energies agreed within 0.13 meV per atom in nine of ten, but about one magnetic run in fifty ended in another state."}, "notes": ["A learned potential took the relaxation's first steps, and DFT finished it. No distortion of lower symmetry was looked for, except any that an order of spins or orbitals brings, so the crystal may be unstable against one.", "The values with spin–orbit coupling rest on a further run, with no atom moved. All the others leave it out.", "The hull is built from a list of measured and predicted phases of these elements, in the same method. Most of those were relaxed by a learned potential and then loosely by DFT, which in a few left the potential's cell as it was.", "In our tests the cohesive energies of 22 transition metals missed by 0.4 eV per atom on average, and a compound carries its elements' errors in proportion.", "The states at the Fermi level are averaged over about 0.1 eV.", "The formation energy is relative to bcc Ta and black P (measured enthalpies usually start from red P or else from white P, which lies higher).", "The relaxed crystal is itself among the listed phases, one from the Materials Project."], "structure": {"cell": {"a": 3.315, "c": 3.316}, "sites": [["Ta", "1a", 0, 0, 0], ["P", "1d", "1/3", "2/3", 0.5]], "relaxed_in": "r²SCAN", "before_relaxation": {"source": "a calculated one from the Alexandria database", "space_group": "P-6m2", "cell": {"a": 3.323, "c": 3.335}, "sites": [["Ta", "1a", 0, 0, 0], ["P", "1d", "1/3", "2/3", 0.5]]}}, "values": {"formation_energy_eV_per_atom": -1.023, "energy_above_hull_meV_per_atom": 5, "cohesive_energy_eV_per_atom": 6.69, "band_gap_eV": 0.0, "states_at_fermi_level_per_eV_per_atom": 0.14, "unenhanced_sommerfeld_coefficient_mJ_per_K2_per_mol_of_atoms": 0.34, "density_g_per_cm3": 11.15, "volume_Å3_per_atom": 15.78, "magnetic_order": "none", "formation_energy_with_spin_orbit_eV_per_atom": -1.022, "band_gap_with_spin_orbit_eV": 0.0, "states_at_fermi_level_with_spin_orbit_per_eV_per_atom": 0.13, "dimensions_of_bonding": 3, "is_polar": false, "nearest_neighbours_Å": {"Ta–P": 2.53}, "neighbours": {"Ta": "6 P at 2.53 Å and 8 Ta at 3.32 Å [TaP₆ trigonal prism]", "P": "6 Ta at 2.53 Å"}, "lowest_mixture_of_other_formulas": [{"formula": "Ta4P3", "space_group": "Cmcm", "share_of_atoms": 0.7, "formation_energy_eV_per_atom": -0.875, "structure_is_by_analogy": true}, {"formula": "TaP2", "space_group": "C2/m", "share_of_atoms": 0.3, "formation_energy_eV_per_atom": -0.754, "structure_is_by_analogy": true}], "energy_above_that_mixture_meV_per_atom": -184}, "measured": ["Measured on TaP (I41md): band gap 0 eV (metallic, no gap).", "Measured on TaP (NbAs type, I41md): density 10.9 g/cm³.", "Measured on TaP (α): density 11.04 g/cm³ (X-ray).", "Measured on TaP (I41md): density 11.1 g/cm³."], "notes_on_the_results": {"notes": ["Through its 6 P, Ta shares faces with 2 Ta, edges with 6 Ta, and corners with 12 Ta (Ta–P–Ta 136°).", "The crystal lies 5 meV per atom above another structure of this formula, one from the Materials Project in space group I4_1md. That structure has a formation energy of −1.028 eV per atom and 15.7 Å³ per atom, and is listed with 4 atoms in its primitive cell. On its own mesh of k-points, that structure's gap is zero in r²SCAN. The Materials Project or the COD lists a sample in that space group.", "No lower state came from starting with parallel spins.", "Its electrons could fill whole bands, but these overlap the next by at least 0.75 eV."]}, "run_times": {"relaxation_and_ground_state": ["The learned potential PET-MAD, first guess at the structure, which DFT may not use (2 atoms): 15 s on 4 vCPUs (AMD EPYC).", "r²SCAN single point, 4 runs (2 atoms): from 4 s (7×7×7 k-mesh, spin-polarised) to 7 s (13×13×13 k-mesh, spin-polarised, light settings) on 4 vCPUs (AMD EPYC), summing to 23 s.", "r²SCAN relaxation, 2 runs (2 atoms, 5 steps): 11 s (15×15×15 k-mesh) and 20 s (20×20×20 k-mesh) on 4 vCPUs (AMD EPYC).", "r²SCAN single point with band energies, 4 runs (2 atoms, 12×12×12 k-mesh): from 5 s (bands at 6 k-points) to 15 s (bands at 1,562 k-points) on 4 vCPUs (AMD EPYC), summing to 33 s.", "r²SCAN single point with density of states (2 atoms, 17×17×17 k-mesh): 11 s on 4 vCPUs (AMD EPYC).", "r²SCAN+SOC single point with density of states (2 atoms, 17×17×17 k-mesh): 15 s on 16 vCPUs (Intel Xeon).", "Together these used 12 vCPU-minutes."]}}